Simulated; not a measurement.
{"formula": "CoZrF6", "space_group": "R-3m", "property": "magnetic ordering temperature, exchange couplings and magnons", "method": {"name": "r²SCAN+U (U = 2.3 eV on Co) fit to collinear orders' energies, with a classical Monte Carlo", "program": "The DFT code and UppASD 6.0.2", "known_error": "On oxides and fluorides with a U it was mostly too low, and came within a quarter of the measured ordering temperature for 7 of 9 in our first test but only 1 of 11 in a second, where it gave 0.1 to 2 times the measured one, and it was far too high for a ferromagnetic iodide."}, "notes": ["These values belong to the calculated collinear order, which may well not be the real one, and another order would have others.", "The couplings are from the energies of collinear orders, with the relaxed crystal held. 14 runs were made, in cells of up to 32 atoms. The k-meshes have 16 to 32 points.", "The model leaves out anisotropy, which can hold a collinear order against a small gain.", "The Curie–Weiss temperature is much rougher than an ordering temperature, and can have the wrong sign where couplings compete.", "A coupling's neighbours are the number of such pairs that an atom of its first site has, on average.", "With the same couplings, quantum spins S would have mean-field and Curie–Weiss temperatures (S + 1)/S times as large as these classical ones.", "With a U the couplings and magnons may still be too strong. Classical spins order too low, which can hide that in the temperature.", "The remaining notes are on the crystal's structure and ground state.", "In our tests on five chlorides and bromides, the gap in r²SCAN with a U was up to 1.5 eV too narrow. We have tested no fluoride, whose gap may be several eV too narrow.", "r²SCAN+U can choose the wrong magnetic order, or give one to a crystal that really has none.", "With a U, an order of the d orbitals can distort a crystal far more than it really does."], "caution": "Some of these results are doubtful; see the notes after them.", "structure": {"cell": {"a": 5.749, "c": 13.852}, "sites": [["Co", "3a", 0, 0, 0], ["Zr", "3b", 0, 0, 0.5], ["F", "18h", 0.165, 0.835, 0.5838]], "relaxed_in": "r²SCAN+U (U = 2.3 eV on Co)", "starting_structure": "a measured one from the Crystallography Open Database"}, "values": {"neel_temperature_K": null, "mean_field_temperature_K": null, "curie_weiss_temperature_K": -5.5, "model_keeps_the_order": false, "magnon_bandwidth_meV": null, "mean_spins_with_what_they_induce_μB": {"Co": 3.0}, "chief_couplings": [{"pair": "Co–Co", "distance_Å": 5.69, "neighbours": 6, "spins": "33% opposed", "J_meV": -0.01}, {"pair": "Co–Co", "distance_Å": 5.75, "neighbours": 6, "spins": "67% opposed", "J_meV": -0.02}, {"pair": "Co–Co", "distance_Å": 8.09, "neighbours": 2, "spins": "opposed", "J_meV": -0.63}]}, "ground_state": {"method": "r²SCAN+U", "program": "dft", "energy_above_hull_meV_per_atom": 23, "magnetic_order": "antiferromagnetic"}, "notes_on_the_results": {"notes": ["They are fitted to E = −Σ J e·e over pairs of unit vectors, so a positive J favours parallel spins. There are 5 couplings, out to 8.1 Å, which take in those of longer bonds. The fit misses the energies by 0.00 meV per spin, where those energies span 1.3 meV per spin.", "All of one atom's couplings add up to: Co +1.26 meV. In such a sum each counts as positive where it favours this order. In the model, parallel spins lie 1.3 meV per spin above this order, with the structure held.", "Cooled in UppASD, the model ends in another collinear order, 0.03 meV per spin below this order. That gain is 4.0% of the cooled state's energy. In that state the Co–Co pairs at 5.75 Å that are parallel in this order have a mean cosine of −1.00, and the Co–Co pairs at 5.75 Å that are opposed in this order have a mean cosine of 0.00.", "In a classical Monte Carlo (UppASD) the cooled state orders at 1.4 K, against 5.0 K in mean field. Since that state isn't the collinear order that was calculated, neither of its temperatures is given as a value. Its couplings of over a twentieth of the strongest join the spins only into chains. The Monte Carlo's figure then rests on what little holds the order together, and on the shape of the sample that was simulated, so it isn't given as a value. Whether and where the real crystal orders would also depend on quantum fluctuations and on the anisotropy, which is left out.", "The remaining notes are on the crystal's structure and ground state.", "The crystal's relaxation began in space group Fm-3m with 8 atoms in the primitive cell, and didn't keep that symmetry."]}, "run_times": {"this_property": ["r²SCAN+U single point, 2 runs (16 atoms, 32 k-points, spin-polarised): 13 to 14 s each on 4 vCPUs (AMD EPYC).", "r²SCAN+U single point, 12 runs (32 atoms, 16 k-points, spin-polarised): 8 to 25 s each on 16 vCPUs, summing to 2.6 min.", "UppASD, classical Heisenberg Monte Carlo temperature scan with the model's ground state (2 spins and 14 couplings per cell, supercells of some thousands of spins): 44 s on 16 vCPUs (AMD EPYC).", "Together these used 55 vCPU-minutes."]}}